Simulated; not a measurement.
{"formula": "CaSn2O5", "space_group": "Cmcm", "property": "lattice thermal conductivity", "of": {"temperature_K": 600}, "method": {"name": "the phonons' Boltzmann equation with three-phonon, four-phonon and isotope scattering, and wave-like tunnelling between branches, on forces from r²SCAN", "program": "The DFT code, phono3py 4.13 and FourPhonon 1.3, with our own scripts for the force constants", "known_error": "In our test of r²SCAN near 300 K on 7 crystals with such strongly damped phonons, it was typically a factor of 1.4 from the measured value, and mostly too low."}, "notes": ["The crystal is taken as perfectly ordered, and any mixing of its elements on one kind of site, as in a solid solution, would usually lower the conductivity, and greatly if their masses differ widely.", "The conductivity is a mean over directions, for the perfect lattice as it is at 0 K, whether or not that survives to this temperature.", "The force constants were fitted to the forces in 86 randomly displaced supercells, with Born charges found by perturbation theory with r²SCAN.", "The strongest bonds set the cubic forces' share, which says little of a loosely held atom.", "The carriers' medians are weighted by the heat that each mode carries, and that of the free path needn't be the product of the other two. These medians follow whichever modes still carry the heat, so more scattering can raise them.", "Branches are counted from the lowest at each wavevector.", "The phonons' mesh has 550 wavevectors, and a listed mode's share of the heat is that of all its equivalent wavevectors together. The modes nearest Γ also stand for the longer waves that the mesh misses, so their shares, and those of the lowest frequencies, depend on the mesh. The four-phonon rates are sampled at random, so the lifetime and share of a mode that is scattered mostly that way can be far off.", "Tunnelling between branches is in the conductivity, and is left out of the shares of the heat and of the medians.", "An element's sites are numbered in the order in which the structure lists them.", "Wavevectors q are in the reciprocal axes of the conventional cell.", "The values leave out spin–orbit coupling.", "The remaining notes are on the crystal's structure and ground state.", "The gap of an oxide of Zn, Cd, In or tetravalent Sn in r²SCAN is often half the real one."], "caution": "Some of these results are doubtful; see the notes after them.", "values": {"conductivity_W_per_m_K": 2.5, "conductivity_by_axis_W_per_m_K": {"a": 2.9, "b": 2.1, "c": 2.4}, "isotopically_pure_conductivity_W_per_m_K": 2.5, "conductivity_in_100_nm_grains_W_per_m_K": 2.1, "conductivity_by_axis_within_one_100_nm_grain_W_per_m_K": {"a": 2.5, "b": 1.8, "c": 2.1}, "frequency_below_which_heat_is_carried_in_100_nm_grains_cm-1": {"50%": 99, "90%": 418}, "percent_of_heat_by_the_lowest_three_branches_in_100_nm_grains": 48, "lattice_thermal_diffusivity_mm2_per_s": 0.92, "isochoric_heat_capacity_MJ_per_m3_K": 2.7, "heat_carriers": {"median_free_path_nm": 7.5, "median_speed_km_per_s": 2.7, "median_lifetime_ps": 2.3, "percent_of_heat_capacity_that_carries_half_the_heat": 1.1}, "frequency_below_which_heat_is_carried_cm-1": {"50%": 71, "90%": 388}, "percent_of_heat_by_frequency_cm-1": {"0 to 50": 36, "50 to 100": 23, "100 to 150": 8, "150 to 200": 8, "200 to 250": 7, "250 to 300": 4, "300 to 350": 2, "350 to 400": 2, "400 to 450": 3, "450 to 500": 2, "over 500": 5}, "percent_of_heat_by_branch": {"1": 24, "2": 17, "3": 16, "4": 3, "5": 1, "6": 1, "7 to 48": 38}, "modes_that_carry_the_most_heat": [{"branch": 1, "at": "q = (1/11, 0, 0)", "equivalent_wavevectors": 2, "frequency_cm-1": 19, "speed_km_per_s": 2.6, "lifetime_ps": 100, "percent_of_heat": 5.1}, {"branch": 2, "at": "q = (0, 1/5, 1/5)", "equivalent_wavevectors": 4, "frequency_cm-1": 32, "speed_km_per_s": 3.5, "lifetime_ps": 37, "percent_of_heat": 4.6}, {"branch": 1, "at": "q = (0, 1/5, 0)", "equivalent_wavevectors": 2, "frequency_cm-1": 15, "speed_km_per_s": 2.3, "lifetime_ps": 96, "percent_of_heat": 2.8}, {"branch": 3, "at": "q = (1/11, 0, 0)", "equivalent_wavevectors": 2, "frequency_cm-1": 47, "speed_km_per_s": 5.9, "lifetime_ps": 9.3, "percent_of_heat": 2.5}, {"branch": 3, "at": "q = (0, 1/5, 1/5)", "equivalent_wavevectors": 4, "frequency_cm-1": 60, "speed_km_per_s": 6.5, "lifetime_ps": 5.1, "percent_of_heat": 2.2}, {"branch": 3, "at": "q = (0, 0, 1/5)", "equivalent_wavevectors": 2, "frequency_cm-1": 40, "speed_km_per_s": 6.4, "lifetime_ps": 9.6, "percent_of_heat": 2.2}, {"branch": 3, "at": "q = (0, 1/5, 0)", "equivalent_wavevectors": 2, "frequency_cm-1": 42, "speed_km_per_s": 6.7, "lifetime_ps": 8.0, "percent_of_heat": 2.0}, {"branch": 2, "at": "q = (1/11, 1/5, 1/5)", "equivalent_wavevectors": 8, "frequency_cm-1": 39, "speed_km_per_s": 3.3, "lifetime_ps": 7.0, "percent_of_heat": 1.5}], "heat_capacity_weighted_anharmonic_linewidth_percent_of_frequency": 7.8, "that_linewidth_without_four_phonon_scattering_percent": 4.0, "cubic_forces_at_classical_thermal_displacements_percent_of_harmonic": 20, "four_phonon_percent_of_heat_carrying_phonons_scattering": 23, "tunnelling_percent_of_conductivity": 22}, "structure": {"cell": {"a": 3.946, "b": 10.77, "c": 10.73}, "sites": [["Ca", "4c", 0, 0.1931, 0.25], ["Sn", "8f", 0, 0.1321, 0.5629], ["O", "4c", 0, 0.8034, 0.25], ["O", "8f", 0, 0.0475, 0.1088], ["O", "8f", 0, 0.3068, 0.0524]], "relaxed_in": "r²SCAN", "starting_structure": "a calculated one from the Alexandria database"}, "ground_state": {"method": "r²SCAN", "program": "dft", "energy_above_hull_meV_per_atom": 98, "magnetic_order": "none"}, "notes_on_the_results": {"notes": ["The conductivity would be 47% higher without four-phonon scattering, and 1% lower in the relaxation-time approximation. The rise without four-phonon scattering is more than those collisions' share suggests, partly since it rests on modes with little other scattering, which are sampled coarsely.", "Our own correction for the longest sound waves, which phono3py's mesh samples poorly, gives 10% of the conductivity.", "The grains' walls are taken to scatter every phonon. The conductivity in grains includes 0.54 W/(m K) of tunnelling, which was calculated again with the walls' scattering added to the modes' widths. The values by axis within one grain include tunnelling.", "Tunnelling isn't calculated again for the mean values without four-phonon scattering and with one isotope of each element, but is held at 0.54 W/(m K).", "By the fitted force constants, the lowest optical mode at Γ is 76 cm⁻¹, moving the atoms mostly along a, with 77% of its kinetic energy on Sn and 23% on O (15% on O2); and the lowest mode of the waves that double the cell, at q = (0, 0, 1/2), is 41 cm⁻¹, moving the atoms mostly along a, with 61% of its kinetic energy on Sn, 28% on O (17% on O2) and 10% on Ca. A mode can be low because its atoms are heavy, so these shares needn't show which atom is held most loosely.", "At 600 K its phonons are strongly damped. Heat then also shifts their frequencies, which is left out, and can change the value by a third or more.", "A separate calculation of its harmonic spectrum, by frozen waves, found no imaginary mode at its own wavevectors.", "The remaining notes are on the crystal's structure and ground state.", "Another structure of this formula, one built by analogy in space group P-1, lies 29 meV per atom below the crystal."]}, "run_times": {"this_property": ["Drawing of randomly displaced supercells: 2 s on 4 vCPUs (AMD EPYC).", "r²SCAN single point, 16 runs: from 18 s (80 atoms, 2 k-points) to 24 s (64 atoms, 4 k-points) on 4 vCPUs (AMD EPYC), summing to 5.7 min.", "r²SCAN single point, 74 runs: from 6 s (64 atoms, 6 k-points) to 25 s (80 atoms, 12 k-points) on 16 vCPUs (AMD EPYC), summing to 16 min.", "r²SCAN DFPT permittivity and Born charges with their ground state (16 atoms, 80 k-points, further k-points of its own for the field's response): 20 s on 16 vCPUs (AMD EPYC).", "phono3py and FourPhonon, phonon Boltzmann transport with three-phonon scattering and randomly sampled four-phonon processes, after a fit of force constants to given forces (16 atoms, 550 three-phonon q-points): 3.5 min on 16 vCPUs (AMD EPYC).", "Together these used 5.6 vCPU-hours."]}}